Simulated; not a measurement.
{"formula": "Ba2CaMoO6", "space_group": "Fm-3m", "property": "relaxed structure and formation energy", "method": {"name": "r²SCAN", "program": "dft", "known_error": "On oxides and halides in our tests, it missed measured formation enthalpies by 0.07 eV per atom and volumes by 1% on average. Its competing phases and elements may have used any of our builds. Put on one zero, their energies agreed within 0.13 meV per atom in nine of ten, but about one magnetic run in fifty ended in another state."}, "notes": ["A learned potential took the relaxation's first steps, and DFT finished it. No distortion of lower symmetry was looked for, except any that an order of spins or orbitals brings, so the crystal may be unstable against one.", "The hull is built from a list of measured and predicted phases of these elements, in the same method. Most of those were relaxed by a learned potential and then loosely by DFT, which in a few left the potential's cell as it was.", "In our tests the cohesive energies of 22 transition metals missed by 0.4 eV per atom on average, and a compound carries its elements' errors in proportion.", "The formation energy is relative to bcc Ba, fcc Ca, bcc Mo and O₂ molecules.", "Our list of phases has no other structure of this formula, so none was compared.", "The gap in r²SCAN is typically 20 to 30% too narrow, by our tests."], "structure": {"cell": {"a": 8.391}, "sites": [["Ba", "8c", 0.25, 0.25, 0.25], ["Ca", "4a", 0, 0, 0], ["Mo", "4b", 0.5, 0.5, 0.5], ["O", "24e", 0.2712, 0, 0]], "relaxed_in": "r²SCAN", "before_relaxation": {"source": "a measured one from the Crystallography Open Database", "space_group": "Fm-3m", "cell": {"a": 8.38}, "sites": [["Ba", "8c", 0.25, 0.25, 0.25], ["Ca", "4a", 0, 0, 0], ["Mo", "4b", 0.5, 0.5, 0.5], ["O", "24e", 0.2719, 0, 0]]}}, "values": {"formation_energy_eV_per_atom": -2.948, "energy_above_hull_meV_per_atom": 0, "cohesive_energy_eV_per_atom": 5.83, "band_gap_eV": 2.5, "gap_is_direct": false, "least_direct_gap_eV": 2.55, "density_g_per_cm3": 5.7, "volume_Å3_per_atom": 14.77, "magnetic_order": "none", "dimensions_of_bonding": 3, "is_polar": false, "nearest_neighbours_Å": {"Mo–O": 1.92, "Ca–O": 2.28, "Ba–O": 2.97}, "neighbours": {"Ba": "12 O at 2.97 Å [BaO₁₂ cuboctahedron]", "Ca": "6 O at 2.28 Å [CaO₆ octahedron]", "Mo": "6 O at 1.92 Å [MoO₆ octahedron]", "O": "1 Mo at 1.92 Å, 1 Ca at 2.28 Å and 4 Ba at 2.97 Å"}, "shortest_distances_of_other_pairs_Å": {"Ba–Ca": 3.63, "Ba–Mo": 3.63}, "lowest_mixture_of_other_formulas": [{"formula": "Ba2MoO5", "space_group": "Pna2_1", "share_of_atoms": 0.8, "formation_energy_eV_per_atom": -2.823, "structure_is_by_analogy": true}, {"formula": "CaO", "space_group": "Fm-3m", "share_of_atoms": 0.2, "formation_energy_eV_per_atom": -3.219, "structure_is_from": "the Materials Project"}], "energy_above_that_mixture_meV_per_atom": -46}, "measured": ["Measured at an unlisted temperature: a = 8.380 Å (Day et al., Journal of Solid State Chemistry, 2011; COD 1563078). The relaxed volume is 0.4% larger. In the measured cell, the relaxed fractional coordinates put every atom within 0.01 Å of its measured place.", "The measured highest Raman-active phonon that isn't an LO mode is 802 cm⁻¹, by Raman scattering (Liegeois-Duyckaerts and Tarte, Spectrochimica Acta Part A, 1974).", "Measured: volume 14.71 Å³/atom (diffraction)."], "notes_on_the_results": {"notes": ["Through its 12 O, Ba shares faces with 6 Ba, 4 Ca and 4 Mo, and corners with 12 Ba. Through its 6 O, Ca shares faces with 8 Ba, and corners with 6 Mo. Through its 6 O, Mo shares faces with 8 Ba, and corners with 6 Ca.", "The relaxed crystal is itself among the listed phases, one from the Materials Project, and the Materials Project or the COD lists a sample in its space group.", "No moments survive from a start with parallel spins.", "The band gap is indirect, from Γ to X. The least direct gap lies at X."]}, "run_times": {"relaxation_and_ground_state": ["r²SCAN single point, 2 runs (10 atoms): 5 s (4×4×4 k-mesh, spin-polarised) and 6 s (7×7×7 k-mesh) on 4 vCPUs (AMD EPYC).", "r²SCAN relaxation (10 atoms, 4×4×4 k-mesh, 5 steps): 5 s on 4 vCPUs (Intel Xeon 6975P-C).", "r²SCAN single point with band energies, 3 runs (10 atoms, 4×4×4 k-mesh): from 4 s (bands at 12 k-points) to 5 s (bands at 6 k-points) on 4 vCPUs, summing to 14 s.", "Together these used 2.0 vCPU-minutes."]}}